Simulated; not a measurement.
{"formula": "Co4Nb2O9", "space_group": "P-3c1", "property": "lattice thermal conductivity", "of": {"temperature_K": 300}, "method": {"name": "the phonons' Boltzmann equation with three-phonon, four-phonon and isotope scattering but none by spins, and wave-like tunnelling between branches, on forces from r²SCAN+U", "program": "The DFT code, phono3py 4.13 and FourPhonon 1.3, with our own scripts for the force constants", "known_error": "In our test of r²SCAN near 300 K on 44 crystals that are bonded in three dimensions, it lay typically 13% above single crystals' measured values and 50% above polycrystals', and one in ten was off by a factor of 2. None of those was a metal or a magnet, or held hydrogen."}, "notes": ["The conductivity is a mean over directions, for the perfect lattice as it is at 0 K, whether or not that survives to this temperature.", "The force constants were fitted to the forces in 48 randomly displaced supercells, with Born charges found by perturbation theory with PBEsol+U, on the crystal as relaxed in that, with a U of 3.32 eV on Co.", "The forces are those of the antiferromagnetic state that was calculated, at 0 K. Heat that the spins carry is left out, and so is their scattering of phonons. That scattering would lower the lattice's part, above all where the spins are disordered. In our test at 300 K, MnF₂, MnO and MnTe, and NiO and Fe₂O₃ with a U, came out at 0.7 to 1.4 times their measured conductivities, but Cr₂O₃ at 3.4 times.", "The strongest bonds set the cubic forces' share, which says little of a loosely held atom.", "The carriers' medians are weighted by the heat that each mode carries, and that of the free path needn't be the product of the other two. These medians follow whichever modes still carry the heat, so more scattering can raise them.", "Branches are counted from the lowest at each wavevector.", "The phonons' mesh has 147 wavevectors, and a listed mode's share of the heat is that of all its equivalent wavevectors together. The modes nearest Γ also stand for the longer waves that the mesh misses, so their shares, and those of the lowest frequencies, depend on the mesh.", "Tunnelling between branches is in the conductivity, and is left out of the shares of the heat and of the medians.", "The grains' walls are taken to scatter every phonon. The values by axis within one grain have the bulk crystal's tunnelling.", "An element's sites are numbered in the order in which the structure lists them.", "The heat capacity and the diffusivity too are the vibrations' alone.", "Wavevectors q are in the reciprocal axes of the conventional cell.", "The remaining notes are on the crystal's structure and ground state.", "In our tests on oxides, the gap in r²SCAN with a U missed measured ones by 0.5 eV on average, and was about as often too wide as too narrow.", "r²SCAN+U can choose the wrong magnetic order, or give one to a crystal that really has none."], "values": {"conductivity_W_per_m_K": 4.5, "conductivity_by_axis_W_per_m_K": {"a": 4.5, "b": 4.5, "c": 4.4}, "isotopically_pure_conductivity_W_per_m_K": 4.5, "conductivity_in_100_nm_grains_W_per_m_K": 3.3, "conductivity_by_axis_within_one_100_nm_grain_W_per_m_K": {"a": 3.5, "b": 3.5, "c": 3.1}, "frequency_below_which_heat_is_carried_in_100_nm_grains_cm-1": {"50%": 72, "90%": 194}, "percent_of_heat_by_the_lowest_three_branches_in_100_nm_grains": 42, "lattice_thermal_diffusivity_mm2_per_s": 1.5, "isochoric_heat_capacity_MJ_per_m3_K": 2.98, "heat_carriers": {"median_free_path_nm": 33, "median_speed_km_per_s": 3.1, "median_lifetime_ps": 7.7, "percent_of_heat_capacity_that_carries_half_the_heat": 0.57}, "frequency_below_which_heat_is_carried_cm-1": {"50%": 68, "90%": 166}, "percent_of_heat_by_frequency_cm-1": {"0 to 50": 31, "50 to 75": 32, "75 to 100": 15, "100 to 125": 6, "125 to 150": 3, "150 to 175": 3, "175 to 200": 3, "200 to 225": 2, "225 to 250": 1, "over 250": 4}, "percent_of_heat_by_branch": {"1": 16, "2": 25, "3": 5, "4": 6, "5": 25, "6": 1, "7 to 90": 21}, "modes_that_carry_the_most_heat": [{"branch": 5, "at": "q = (1/7, 0, 0)", "equivalent_wavevectors": 6, "frequency_cm-1": 72, "speed_km_per_s": 6.5, "lifetime_ps": 8.8, "percent_of_heat": 10.0}, {"branch": 2, "at": "q = (1/7, 0, 0)", "equivalent_wavevectors": 6, "frequency_cm-1": 35, "speed_km_per_s": 3.3, "lifetime_ps": 26, "percent_of_heat": 7.5}, {"branch": 5, "at": "q = (0, 0, 1/3)", "equivalent_wavevectors": 2, "frequency_cm-1": 53, "speed_km_per_s": 6.5, "lifetime_ps": 23, "percent_of_heat": 7.0}, {"branch": 2, "at": "q = (0, 1/7, 1/3)", "equivalent_wavevectors": 6, "frequency_cm-1": 47, "speed_km_per_s": 3.2, "lifetime_ps": 23, "percent_of_heat": 5.0}, {"branch": 1, "at": "q = (0, 1/7, 1/3)", "equivalent_wavevectors": 6, "frequency_cm-1": 44, "speed_km_per_s": 3.3, "lifetime_ps": 21, "percent_of_heat": 5.0}, {"branch": 5, "at": "q = (1/7, 0, 1/3)", "equivalent_wavevectors": 6, "frequency_cm-1": 86, "speed_km_per_s": 6.0, "lifetime_ps": 5.5, "percent_of_heat": 4.3}, {"branch": 2, "at": "q = (1/7, 0, 1/3)", "equivalent_wavevectors": 6, "frequency_cm-1": 44, "speed_km_per_s": 3.4, "lifetime_ps": 17, "percent_of_heat": 4.2}, {"branch": 5, "at": "q = (0, 1/7, 1/3)", "equivalent_wavevectors": 6, "frequency_cm-1": 81, "speed_km_per_s": 5.7, "lifetime_ps": 4.5, "percent_of_heat": 3.1}], "heat_capacity_weighted_anharmonic_linewidth_percent_of_frequency": 3.3, "cubic_forces_at_classical_thermal_displacements_percent_of_harmonic": 17, "four_phonon_percent_of_heat_carrying_phonons_scattering": 8, "tunnelling_percent_of_conductivity": 16}, "structure": {"cell": {"a": 5.183, "c": 14.096}, "sites": [["Co", "4d", "1/3", "2/3", 0.0158], ["Co", "4d", "1/3", "2/3", 0.3056], ["Nb", "4c", 0, 0, 0.1415], ["O", "6f", 0.2874, 0, 0.25], ["O", "12g", 0.023, 0.3421, 0.9158]], "relaxed_in": "r²SCAN+U (U = 2.3 eV on Co)", "starting_structure": "a measured one from the Crystallography Open Database"}, "ground_state": {"method": "r²SCAN+U", "program": "dft", "energy_above_hull_meV_per_atom": 1, "magnetic_order": "antiferromagnetic"}, "notes_on_the_results": {"notes": ["The conductivity would be 8% higher without four-phonon scattering, and unchanged in the relaxation-time approximation.", "Our own correction for the longest sound waves, which phono3py's mesh samples poorly, gives 18% of the conductivity.", "Tunnelling isn't calculated again for the mean values without four-phonon scattering, with one isotope of each element and in grains, but is held at 0.69 W/(m K).", "By the fitted force constants, the lowest optical mode at Γ is 59 cm⁻¹, moving the atoms mostly perpendicular to c, with 40% of its kinetic energy on Nb, 39% on Co (38% on Co1) and 21% on O (21% on O2); and the lowest mode of the waves that double the cell, at A, is 32 cm⁻¹, moving the atoms mostly perpendicular to c, with 41% of its kinetic energy on Co (23% on Co1 and 18% on Co2), 34% on Nb and 25% on O (17% on O2). Under 40 cm⁻¹ the fit can be off by tens of cm⁻¹, and can hide a weak instability.", "A separate calculation of its harmonic spectrum, by frozen waves, found no imaginary mode at its own wavevectors."]}, "run_times": {"this_property": ["Drawing of randomly displaced supercells: 2 s on 4 vCPUs (AMD EPYC).", "r²SCAN+U single point, 9 runs (spin-polarised): from 5 s (120 atoms, 4 k-points) to 13 s (150 atoms, 2 k-points) on one H100 GPU, summing to 68 s.", "r²SCAN+U single point, 32 runs (spin-polarised): from 53 s (90 atoms, 3 k-points) to 11 min (120 atoms, 6 k-points) on 16 vCPUs, summing to 1.8 h.", "r²SCAN+U single point, 11 runs (spin-polarised): from 2.9 min (90 atoms, 4 k-points) to 20 min (150 atoms, 2 k-points) on 4 vCPUs, summing to 83 min.", "PBEsol+U single point, 2 runs (30 atoms, 36 k-points, spin-polarised): 15 to 33 s each on 4 vCPUs (AMD EPYC).", "PBEsol+U single point (30 atoms, 144 k-points, spin-polarised): 25 s on 16 vCPUs (Intel Xeon).", "PBEsol+U search for the lowest filling of the orbitals (30 atoms, 9 k-points, spin-polarised, light settings): 1.8 min on 4 vCPUs (Intel Xeon).", "PBEsol+U relaxation (30 atoms, 36 k-points, spin-polarised, 6 steps): 68 s on 16 vCPUs (AMD EPYC).", "PBEsol+U single point with band energies, 2 runs (30 atoms, 144 k-points, spin-polarised): 24 s (bands at 23 k-points) and 33 s (bands at 48 k-points) on 16 vCPUs (AMD EPYC).", "PBEsol+U DFPT permittivity and Born charges with their ground state (30 atoms, 54 k-points, 80-point k-mesh for the field's response in a reduced basis, spin-polarised): 9.8 min on 16 vCPUs (AMD EPYC).", "phono3py and FourPhonon, phonon Boltzmann transport with three-phonon scattering and randomly sampled four-phonon processes, after a fit of force constants to given forces (30 atoms, 147 three-phonon q-points): 3.8 min on 16 vCPUs (AMD EPYC).", "Together these used 38 vCPU-hours and 68 s of an H100."]}}